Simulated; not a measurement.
{"formula": "GaMo4S8", "space_group": "R3m", "property": "effective masses", "method": {"name": "r²SCAN without spin–orbit coupling or phonons, as the bare bands' conductivity masses, averaged over each edge's carriers at 300 K", "program": "The DFT code and BoltzTraP2 26.3.1", "known_error": "We have no test on magnets or on bands as narrow as its electrons' and holes', whose masses depend strongly on the functional, and whose real carriers often hop as small polarons."}, "notes": ["A carrier's mass is the harmonic mean over directions.", "The distance to the next band is the least at one k-point, among the states within 0.1 eV of the edge.", "A density-of-states mass is that of one band with both spins which would hold as many carriers.", "The moments are held in their order, which a real crystal may have lost at 300 K. Another order, even of nearly the same energy, can halve or double a heavy mass.", "Coordinates of k are in the reciprocal axes of the conventional cell.", "The remaining notes are on the crystal's structure and ground state.", "r²SCAN can choose the wrong magnetic order, or give one to a crystal that really has none."], "caution": "Some of these results are doubtful; see the notes after them.", "structure": {"cell": {"a": 6.962, "c": 16.763}, "sites": [["Ga", "3a", 0, 0, 0], ["Mo", "3a", 0, 0, 0.4031], ["Mo", "9b", 0.1959, 0.8041, 0.2012], ["S", "3a", 0, 0, 0.1365], ["S", "3a", 0, 0, 0.6323], ["S", "9b", 0.1793, 0.8207, 0.4583], ["S", "9b", 0.1803, 0.8197, 0.9572]], "relaxed_in": "r²SCAN", "starting_structure": "a calculated one from the Materials Project"}, "values": {"electron_mass_mₑ": 9.8, "electron_masses_by_direction_mₑ": {"in the ab plane": 12, "along c": 7.3}, "electron_density_of_states_mass_mₑ": 3.6, "effective_density_of_conduction_states_at_300_K_per_cm3": 1.7e+20, "conduction_bottom_at": "Γ", "distance_to_the_next_conduction_band_of_its_spin_eV": 1.18, "distance_to_the_conduction_bottom_of_the_other_spin_eV": 1.03, "hole_mass_mₑ": 5.1, "hole_masses_by_direction_mₑ": {"in the ab plane": 4.9, "along c": 5.3}, "hole_density_of_states_mass_mₑ": 5.7, "effective_density_of_valence_states_at_300_K_per_cm3": 3.4e+20, "valence_top_at": "zone-boundary point k = (0, 0.5, 1)", "distance_to_the_next_valence_band_of_its_spin_eV": 0.03, "distance_to_the_valence_top_of_the_other_spin_eV": 0.09}, "ground_state": {"method": "r²SCAN", "program": "dft", "energy_above_hull_meV_per_atom": 0, "magnetic_order": "ferromagnetic", "kind_of_order_is_decided_in_this_method": false}, "notes_on_the_results": {"notes": ["The gap of these bands, 0.32 eV, is well under HSE06's, 1.00, but HSE06 can overstate the gaps of such compounds, so either may be the nearer.", "The real crystal may be a metal, without these band edges.", "The remaining notes are on the crystal's structure and ground state.", "The magnetic order is undecided, since the lowest states are too close to rank with confidence.", "The gap depends on the order: in r²SCAN and on the same k-points, another state, with opposed spins and no net moment, has a gap that is 0.11 eV wider.", "In r²SCAN, a gap as narrow as this crystal's is often half the real one, or less."]}, "run_times": {"this_property": ["r²SCAN single point with band energies, 5 runs (13 atoms, 6×6×6 k-mesh, spin-polarised): from 16 s (bands at 62 k-points) to 53 s (bands at 320 k-points) on 16 vCPUs (AMD EPYC), summing to 2.9 min.", "BoltzTraP2, band interpolation and Boltzmann transport (13 atoms, 6 bands, 250 irreducible k-points): 6 s on 4 vCPUs (AMD EPYC).", "Together these used 47 vCPU-minutes."]}}